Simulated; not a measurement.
{"formula": "MgSnGe2O6", "space_group": "C2/c", "property": "electric field gradients and quadrupole couplings", "method": {"name": "r²SCAN", "program": "dft", "known_error": "In our tests on 74 crystals, 83 quadrupole couplings of various elements lay typically 10% from the measured ones, and within 25% four times in five, though small ones can be far off."}, "notes": ["The gradients are for atoms at rest. Vzz is the tensor's principal value of largest size. A coupling is the size of eQVzz/h, for the isotope's tabulated quadrupole moment Q (Stone, IAEA, INDC(NDS)-0833, 2021). A site's number counts its element's sites in the structure's order.", "Spin–orbit coupling is left out, which can move the gradients at and beside Sn. In our tests it moved some heavy elements' by next to nothing, and Bi's in Bi₂Se₃ by over half.", "The remaining notes are on the crystal's structure and ground state.", "The gap in r²SCAN is typically 20 to 30% too narrow, by our tests."], "caution": "Some of these results are doubtful; see the notes after them.", "values": {"sites": {"Mg": {"Vzz_1e21_V_per_m2": -3.32, "asymmetry": 0.83, "Vzz_axis": "towards a neighbouring O", "isotope": "25Mg", "quadrupole_coupling_size_MHz": 16.0, "highest_NQR_line_MHz": 4.35}, "Sn": {"Vzz_1e21_V_per_m2": -25.3, "asymmetry": 0.19}, "Ge": {"Vzz_1e21_V_per_m2": -8.26, "asymmetry": 0.86, "isotope": "73Ge", "quadrupole_coupling_size_MHz": 39.2, "highest_NQR_line_MHz": 6.12}, "O1": {"Vzz_1e21_V_per_m2": 10.1, "asymmetry": 0.49, "isotope": "17O", "quadrupole_coupling_size_MHz": 6.27, "highest_NQR_line_MHz": 1.8}, "O2": {"Vzz_1e21_V_per_m2": 10.6, "asymmetry": 0.35, "isotope": "17O", "quadrupole_coupling_size_MHz": 6.53, "highest_NQR_line_MHz": 1.91}, "O3": {"Vzz_1e21_V_per_m2": 12.5, "asymmetry": 0.45, "isotope": "17O", "quadrupole_coupling_size_MHz": 7.77, "highest_NQR_line_MHz": 2.25}}}, "structure": {"cell": {"a": 10.766, "b": 9.971, "c": 5.628, "beta": 108.81}, "sites": [["Mg", "4e", 0, 0.2109, 0.25], ["Sn", "4e", 0, 0.6352, 0.25], ["Ge", "8f", 0.2193, 0.0968, 0.7034], ["O", "8f", 0.0884, 0.2084, 0.6151], ["O", "8f", 0.1333, 0.3243, 0.1586], ["O", "8f", 0.1862, 0.0334, 0.3892]], "relaxed_in": "r²SCAN", "starting_structure": "a calculated one from the Alexandria database"}, "ground_state": {"method": "r²SCAN", "program": "dft", "energy_above_hull_meV_per_atom": 109, "magnetic_order": "none"}, "notes_on_the_results": {"notes": ["Where the asymmetry is near 1, Vzz's sign and axis say little."]}, "run_times": {"this_property": ["r²SCAN single point with electric field gradients (20 atoms, 144 k-points): 8 s on 16 vCPUs (AMD EPYC)."]}}